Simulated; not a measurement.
{"material": "amorphous B₄₉C₃₀H₂₁ at 2.395 g/cm³", "family": "covalent amorphous films", "design": {"base": "B", "second": "C", "second_percent": 30, "third": "H", "third_percent": 21, "fourth": null, "fourth_percent": 0, "packing": 97}, "nominal_atomic_percent": {"B": 49.0, "C": 30.0, "H": 21.0}, "method": "One cell of this glass, which learned potentials quenched from the melt and DFT then relaxed. One cell's values scatter about the glass's. Springs hindered gas molecules from forming while it was hot, and where there is Si they also hinder any O from bonding to C or H. The density is an input. So fast a quench leaves far more dangling bonds than a real film has, and the composition may really crystallise or unmix. VASP then calculated the cells in r²SCAN+rVV10 at one k-point, without spin. A cell counts as relaxed if no force is over 0.15 eV/Å. A learned potential proposes how the ions follow a strain or a field, and directions in which it slides are pinned. That can leave one cell's modulus a fifth too high. The moduli are Voigt's averages, an upper bound. Neighbours are counted within 0.4 Å of the sum of their covalent radii but not across four-membered rings, and their means are over the atoms other than hydrogen. The mean bond length averages each kind of bond's median, and leaves out bonds to hydrogen. The formation energy is from the elements' crystals and molecules, whose runs had their own cutoff and k-meshes, with no correction. The electrons' responses are plain r²SCAN's. The spectrum is of independent electrons on a finer mesh, with the empty bands raised by HSE06's shift. The index is at 633 nm, from ε∞ in a finite field, with that spectrum's dispersion. A defect's absorption can pull a cell's index below √ε∞.", "check_against_measurements": {"summary": "Against measurements on deposited films, at their measured densities, this method's mean error, and its root-mean-square error in a change, were: Young's modulus 15% high and 31% (9 cases, and 4 with no value); index 31% high and 76% (10 cases, and 7 with no value); dielectric constant κ 4% low and 23% (13 cases, and 1 with no value). Over amorphous materials of all sorts, they were 1% high and 2% for 50 bond lengths, and 1% high and 13% for 53 coordination numbers. The index did no better than predicting no change. No formation energy or thermal conductivity was compared.", "properties": {"Young's modulus": {"bar": "missed, with an error in a change of 31%, against a bar of 22% and 143% for predicting no change", "least_change_taken_as_resolved": "37%"}, "dielectric constant κ": {"bar": "missed, with an error in a change of 23%, against a bar of 15% and 40% for predicting no change", "least_change_taken_as_resolved": "27%"}, "mean bond length": {"bar": "missed, with an error in a change of 2.7% among films, against a bar of 2% and 22% for predicting no change", "least_change_taken_as_resolved": "4%"}, "mean coordination number": {"bar": "missed, with an error in a change of 13% (15% among films), against a bar of 10% and 69% for predicting no change", "least_change_taken_as_resolved": "17%"}}, "failed": {"refractive index": "an error in a change of 76%, against a bar of 3.5% and 18% for predicting no change"}}, "atoms_in_the_cell": {"B": 59, "C": 36, "H": 25}, "density_g_per_cm3": 2.395, "youngs_modulus_gpa": 314.291, "mean_coordination": 4.474, "mean_bond_length_angstrom": 1.651, "formation_energy_ev_per_atom": 0.255, "pressure_gpa": 14.163, "bulk_modulus_gpa": 205.378, "shear_modulus_gpa": 126.227, "failures": [], "structure_from_the_learned_potential": {"cubic_cell_side_angstrom": 9.124, "positions_angstrom": {"B": [[2.072, 0.388, 2.627], [3.005, 3.079, 5.94], [8.486, 8.096, 6.81], [3.313, 9.11, 4.619], [0.009, 6.533, 6.95], [6.564, 5.247, 1.207], [8.892, 6.674, 1.551], [1.268, 7.264, 9.031], [5.166, 3.833, 4.482], [8.305, 7.035, 4.473], [1.166, 3.674, 8.545], [5.097, 1.704, 5.695], [7.514, 3.259, 5.655], [1.01, 2.241, 7.423], [2.927, 4.199, 8.164], [0.003, 0.096, 7.84], [1.273, 0.627, 4.181], [6.786, 7.917, 6.606], [8.4, 5.041, 1.131], [2.144, 2.105, 3.275], [6.863, 1.644, 5.623], [7.289, 5.593, 5.145], [2.178, 0.502, 8.369], [6.559, 7.177, 4.961], [1.629, 4.267, 6.158], [4.138, 7.707, 3.222], [3.045, 6.522, 2.785], [0.818, 2.271, 4.526], [4.469, 6.465, 7.912], [7.643, 6.78, 7.676], [3.507, 6.915, 1.188], [4.772, 8.567, 8.965], [7.928, 5.336, 6.744], [6.132, 7.659, 2.273], [2.795, 6.432, 4.487], [6.42, 6.248, 6.513], [1.505, 4.539, 3.446], [4.232, 1.235, 1.395], [1.111, 5.487, 4.813], [8.593, 3.272, 8.325], [7.557, 2.213, 7.012], [5.429, 3.608, 2.025], [7.517, 6.547, 0.249], [0.935, 0.349, 1.308], [2.579, 4.777, 4.915], [4.695, 8.609, 6.773], [5.915, 1.269, 2.781], [8.59, 0.818, 2.171], [6.073, 1.41, 7.081], [0.598, 2.789, 1.777], [2.474, 2.321, 8.394], [3.002, 7.553, 5.727], [1.323, 6.345, 3.271], [7.133, 3.777, 3.289], [5.887, 4.028, 7.479], [8.747, 0.912, 3.858], [2.209, 5.334, 2.132], [3.28, 4.874, 3.379], [0.513, 8.792, 2.896]], "C": [[0.848, 3.166, 3.279], [3.492, 8.858, 8.005], [1.629, 4.866, 7.609], [1.838, 1.686, 1.656], [4.364, 3.832, 3.096], [7.503, 3.868, 7.311], [5.011, 2.661, 7.492], [4.39, 1.288, 2.931], [1.009, 8.813, 8.99], [1.401, 2.722, 5.953], [6.09, 6.698, 1.052], [5.45, 0.508, 0.782], [3.54, 0.007, 3.05], [6.645, 4.197, 4.691], [1.902, 8.878, 5.418], [6.362, 0.043, 1.921], [0.042, 7.266, 3.054], [5.588, 7.186, 3.645], [4.549, 0.214, 5.434], [7.602, 4.929, 2.43], [5.207, 5.399, 7.051], [8.729, 1.591, 7.807], [1.263, 6.286, 7.81], [4.787, 7.005, 0.294], [3.716, 2.449, 3.571], [7.732, 8.299, 5.357], [8.905, 5.849, 5.49], [6.577, 2.611, 2.504], [0.061, 3.738, 0.599], [6.032, 8.996, 7.461], [3.619, 7.55, 7.146], [2.995, 2.003, 0.788], [7.534, 0.529, 4.745], [5.73, 4.093, 0.595], [4.189, 2.725, 5.003], [3.547, 2.986, 7.413]], "H": [[6.758, 0.362, 3.973], [5.349, 8.969, 4.81], [1.12, 8.103, 5.497], [8.612, 3.355, 5.24], [1.885, 0.4, 6.294], [6.346, 3.337, 0.143], [0.913, 6.745, 1.011], [3.335, 3.022, 1.037], [4.517, 5.183, 6.231], [8.498, 1.849, 1.56], [8.194, 7.535, 0.837], [2.083, 4.927, 1.055], [3.451, 4.769, 9.057], [5.475, 6.116, 3.502], [7.561, 5.83, 3.009], [6.003, 1.238, 0.197], [5.082, 2.273, 8.503], [7.174, 2.508, 1.615], [3.822, 0.606, 7.374], [7.484, 0.139, 1.535], [4.87, 4.422, 0.047], [6.515, 8.736, 8.393], [8.502, 1.655, 8.899], [2.038, 6.816, 7.257], [2.546, 7.424, 0.597]]}}, "structure_relaxed_by_dft": {"cubic_cell_side_angstrom": 9.124, "positions_angstrom": {"B": [[2.031, 0.364, 2.581], [3.053, 2.971, 6.057], [8.518, 8.139, 6.748], [3.366, 8.839, 4.495], [0.037, 6.579, 6.866], [6.371, 5.366, 1.463], [8.92, 6.7, 1.442], [1.127, 7.269, 9.004], [5.205, 3.677, 4.543], [8.299, 7.016, 4.39], [1.15, 3.652, 8.598], [4.995, 1.465, 5.618], [7.667, 3.292, 5.753], [1.103, 2.125, 7.49], [2.987, 4.33, 7.85], [9.073, 0.134, 7.807], [1.275, 0.568, 4.152], [6.786, 7.934, 6.536], [8.549, 4.987, 1.263], [2.132, 2.017, 3.328], [6.944, 1.659, 5.68], [7.323, 5.532, 5.083], [2.088, 0.464, 8.309], [6.55, 7.121, 4.866], [1.726, 4.214, 6.196], [4.162, 7.636, 3.08], [3.066, 6.421, 2.737], [0.874, 2.208, 4.582], [4.442, 6.456, 7.915], [7.663, 6.825, 7.601], [3.612, 7.062, 1.218], [4.775, 8.634, 8.877], [7.938, 5.372, 6.721], [6.231, 7.672, 2.201], [2.88, 6.434, 4.396], [6.435, 6.254, 6.425], [1.524, 4.471, 3.443], [4.248, 1.284, 1.381], [1.086, 5.41, 4.832], [8.511, 3.278, 8.433], [7.531, 2.273, 7.079], [5.326, 3.526, 2.074], [7.531, 6.787, 0.14], [0.781, 0.455, 1.275], [2.61, 4.78, 4.966], [4.679, 8.554, 6.756], [5.891, 1.248, 2.674], [8.498, 0.689, 2.156], [5.984, 1.479, 7.048], [0.631, 2.748, 1.818], [2.522, 2.268, 8.448], [2.987, 7.531, 5.699], [1.309, 6.248, 3.238], [7.106, 3.717, 3.222], [5.902, 4.077, 7.473], [8.732, 0.838, 3.869], [2.242, 5.216, 2.126], [3.291, 4.789, 3.422], [0.468, 8.74, 2.897]], "C": [[0.806, 3.114, 3.341], [3.441, 8.882, 7.957], [1.49, 4.805, 7.7], [1.834, 1.703, 1.692], [4.35, 3.714, 3.214], [7.498, 3.928, 7.397], [5.098, 2.747, 7.709], [4.377, 1.211, 2.939], [0.939, 8.814, 8.977], [1.494, 2.63, 6.005], [6.208, 6.791, 0.915], [5.448, 0.562, 0.73], [3.538, 9.048, 2.917], [6.716, 4.048, 4.697], [1.946, 8.815, 5.343], [6.453, 0.054, 1.866], [0.055, 7.202, 2.994], [5.623, 7.125, 3.518], [4.573, 0.025, 5.335], [7.534, 4.897, 2.383], [5.257, 5.43, 7.024], [8.708, 1.671, 7.901], [1.234, 6.267, 7.824], [4.845, 7.097, 0.255], [3.672, 2.347, 3.633], [7.726, 8.289, 5.278], [8.917, 5.888, 5.433], [6.547, 2.589, 2.353], [0.066, 3.684, 0.664], [6.006, 9.009, 7.403], [3.602, 7.523, 7.129], [3.001, 2.035, 0.822], [7.49, 0.557, 4.714], [5.367, 4.373, 0.87], [4.205, 2.593, 5.072], [3.611, 2.971, 7.557]], "H": [[6.671, 0.423, 3.992], [5.412, 8.743, 4.799], [1.137, 8.074, 5.536], [8.761, 3.485, 5.458], [1.994, 0.361, 6.198], [6.153, 4.081, 0.154], [1.004, 6.672, 0.997], [3.279, 3.072, 1.081], [4.532, 5.183, 6.229], [8.327, 1.708, 2.826], [8.347, 7.638, 0.763], [2.248, 4.861, 1.009], [3.449, 5.309, 8.408], [5.514, 6.04, 3.397], [7.64, 5.79, 3.007], [6.002, 1.274, 0.143], [5.246, 2.561, 8.764], [7.139, 2.528, 1.435], [3.745, 0.608, 7.284], [7.47, 0.22, 1.279], [4.493, 4.793, 0.423], [6.532, 8.762, 8.31], [8.507, 1.572, 8.998], [2.04, 6.74, 7.274], [2.596, 7.502, 0.727]]}}, "run_times": ["melt and quenches on learned NEPs in LAMMPS, and an anneal on PET-MAD-S 1.6, 6 runs (117 to 120 atoms): 6,226 to 6,952 s each on 4 vCPUs (AMD EPYC).", "r²SCAN+rVV10 relaxation in VASP, 6 runs (117 to 120 atoms): 652 to 1,940 s each on 16 vCPUs (AMD EPYC, Intel Xeon).", "r²SCAN response to a field in VASP, 4 runs (117 to 120 atoms): 352 to 1,550 s each on 16 vCPUs (AMD EPYC, Intel Xeon).", "r²SCAN+rVV10 force constants in VASP, 3 runs (117 to 120 atoms): 474 to 919 s each on 16 vCPUs (AMD EPYC).", "r²SCAN+rVV10 elastic constants in VASP, 5 runs (117 to 120 atoms): 622 to 1,699 s each on 16 vCPUs (AMD EPYC, Intel Xeon).", "HSE06 levels in VASP, 4 runs (117 to 120 atoms): 48 to 67 s each on 16 vCPUs (AMD EPYC, Intel Xeon).", "r²SCAN optical spectrum in VASP, 4 runs (117 to 120 atoms): 128 to 317 s each on 16 vCPUs (AMD EPYC).", "r²SCAN+rVV10 force constants in VASP, with no result: 532 s on 16 vCPUs (AMD EPYC).", "r²SCAN+rVV10 elastic constants in VASP, with no result: 486 s on 16 vCPUs (AMD EPYC)."]}